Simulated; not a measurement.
{"formula": "Zr2N2Se", "space_group": "P6_3/mmc", "property": "point defect", "of": {"defect": "Nb on Zr's site"}, "method": {"name": "HSE06 supercell at one k-point, with the atoms held where r²SCAN left them after a search in PBEsol, and corrected for its size", "program": "VASP 6.6.1, with our DFT code for the band gap and the permittivities, and pydefect 0.10.1 for the correction"}, "notes": ["Charges from +1 to −1 were calculated, in a supercell of 70 atoms whose images lie 9.7 Å apart. There, at one mean-value k-point, away from Γ, VASP relaxed ten defect structures with PBEsol, and then, with r²SCAN, the best at each charge that the defect held. A relaxation stops, often at its first step in the second functional, once it is predicted to gain under 4 meV more in the first or 8 meV in the second, and that gain is counted. One that runs out of steps may have up to 50 meV left. The size correction (after Kumagai and Oba) uses a static permittivity of 21 to 28 by axis.", "Only the nearest neighbours are listed, so longer bonds may be left out.", "A shallow level's depth isn't the hybrid's own, since the model takes its mass and permittivity from the study in r²SCAN."], "caution": "Some of these results are doubtful; see the notes after them.", "values": {"host_band_gap_eV": 1.16, "stable_charges": [1, 0], "transition_levels": [{"charges": "+1/0", "above_valence_band_eV": 1.14, "below_conduction_band_eV": 0.01, "kind": "shallow donor"}]}, "structure": {"cell": {"a": 3.653, "c": 13.259}, "sites": [["Zr", "4f", "1/3", "2/3", 0.0982], ["N", "4f", "1/3", "2/3", 0.5658], ["Se", "2b", 0, 0, 0.25]], "relaxed_in": "r²SCAN", "starting_structure": "a calculated one from the Materials Project"}, "ground_state": {"method": "r²SCAN", "program": "our DFT code", "energy_above_hull_meV_per_atom": 0, "magnetic_order": "none"}, "notes_on_the_results": {"notes": ["VASP then ran HSE06 on two of the defect's structures and on the perfect cell, with the atoms held. Those are the states that were stable in r²SCAN or might become so, with any other spin that lay lowest in PBEsol but that neither of the two could hold, and the hybrid hasn't tested any other charge. The valence-band top is the perfect cell's highest level, moved by r²SCAN's step from its k-point to the true top, and the gap of 1.2 eV is HSE06's by our DFT code.", "As the Fermi level rises through the gap, the defect's charge goes from +1 to 0. (+1/0) is shallow: no deeper state of its electron was found, and a hydrogen-like model with a calculated band mass of 0.42 free-electron masses binds it by roughly 0.011 eV. No negative state was found to be stable in the gap.", "Counting from the valence-band top, the study from r²SCAN's energies, in the same gap, has (+1/0) shallow, about 0.011 eV from the conduction-band bottom by a hydrogen-like model.", "At a charge of +1, it has 4 N at 2.04 to 2.08 Å and 3 Se at 2.92 to 2.94 Å, where Zr had 4 N at 2.16 Å and 3 Se at 2.92 Å.", "Where Nb has a partly filled d or f shell, its levels are less sure, since its structures and spins come from semilocal functionals, and a hybrid too can misplace such a shell. At a charge of −1 the extra electrons spread widely from each of the search's usual starting structures that settled in PBEsol, whose conduction band lies too low. So four distorted starting structures were relaxed again at a k-point where that band lies 0.92 eV higher. None gave a settled structure with those electrons localised in the gap. A DX centre isn't ruled out.", "The remaining notes are on the crystal's structure and ground state.", "Learned potentials relaxed some other structures of this formula and put them higher, and DFT didn't calculate them, so one may still be lower.", "At its size, the gap in r²SCAN is typically 20 to 40% too narrow, by our tests, and can be under half the real one."], "on_the_method": {"known_error": "Twenty donors' levels were 0.13 eV from measured ones on average, but the eight deeper than 0.1 eV were 0.3 off and the worst 1.2."}}, "run_times": {"this_property": ["Our DFT code, r²SCAN single point (10 atoms, 98 k-points): 6 s on 4 vCPUs (Intel Xeon Platinum 8488C).", "Our DFT code, HSE06 single point with band energies (10 atoms, 128 k-points, bands at 1 k-point): 42 s on 16 vCPUs (Intel Xeon).", "Our DFT code, r²SCAN single point with band energies (10 atoms, 192 k-points, bands at 4 k-points): 6 s on 4 vCPUs (Intel Xeon).", "Our DFT code, r²SCAN DFPT Γ-point phonons, permittivity and Born charges with their ground state (10 atoms, 128 k-points, further k-points of its own for the field's response): 19 s on 16 vCPUs (AMD EPYC).", "pydefect, finite-size charge corrections, 14 runs: 2 to 3 s each on 4 vCPUs (AMD EPYC), summing to 37 s.", "Its runs, timed or not, include those on the perfect crystal, and the semilocal search for the defect's structures."]}}